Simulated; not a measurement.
{"title": "The residual resistivity of RuAl (CsCl type) with Sn on sites of Al, 6.1 for each 100 of all its sites, which is 12% of its Al sites", "composition, at.%": {"Ru": 50.0, "Al": 43.9, "Sn": 6.1}, "the perfect crystal": "RuAl (CsCl type), Pm-3m (221)", "series": ["The residual resistivity of RuAl (CsCl type) with Sn on sites of Al", "The residual resistivity of RuAl (CsCl type) with defects, about 6 for each 100 of all the crystal's sites", "The residual resistivity of aluminides with Sn on sites of Al, about 6 for each 100 of all the crystal's sites"], "method": "The Kubo–Greenwood formula, summed by our own script on the levels and velocities of plane-wave PAW DFT in VASP 6.6.1, in r²SCAN, PBEsol and LDA, all on structures that PBEsol relaxed at 400 eV on 2×2×2 k-points. Each method has one self-consistent run on each cell, on 8 other inequivalent k-points, at 400 eV, with a Gaussian smearing of 0.1 eV and the PBE PAW datasets Al, Ru and Sn. The runs have no spin, and no moments were tried. A periodic cell conducts perfectly by itself, so each one's conductivity, as a mean over directions, was summed with an added scattering rate η of 0.1 to 0.5 eV (a Lorentzian's half width), and fitted to 1/(ρ + aη) + cη. The result is the cells' mean ρ, and the extrapolation is our own. The atoms are at rest, so it leaves out phonons, as well as grain boundaries, surfaces, spin–orbit coupling and localisation beyond the cell.", "structures found by": "Three supercells of different shapes each had 106 Ru and 106 Al sites. In each, 13 random Al atoms were replaced by Sn. Each cell was shaken and relaxed on the learned potential PET-MAD, and PBEsol then relaxed its atoms and its cell. The disorder is frozen in, and wasn't annealed. We didn't calculate whether the crystal would hold so much, or would hold it in this form, so a real film may instead have other defects, clusters or a second phase.", "our tests": "We compared about 680 of our results with about 3 defects for each 100 sites, in PBEsol, with the dilute limit by another method and program, which they needn't match exactly. In hosts with ample carriers, about 530 defects with no spin gave a median of 0.99 times that limit, with four fifths between 0.78 and 1.22 times, and all between 0.3 and 2.5. Another 70 weak scatterers, whose limit is under 5 µΩ·cm, gave 0.8 to 2.3 times, and 34 that were run with spin 0.2 to 1.9. In semimetals and other hosts with few carriers, 46 gave 0.1 to 3.3 times. That leaves out the cases that we call unresolved and ten whose guests lay in another place, and no larger amount was compared. The functionals share these errors, so their spread is no bound on them.", "lab check": "This method narrowly passed its lab check on crystals. r²SCAN (or PBEsol, for three with moments) was off by a factor of 1.32 on average, where our limit for passing is 1.35, against the measured residual resistivities of 21 crystals with 2 to 26% of vacancies or solutes. It gave 0.6 to 1.3 times the measured value, but 3.5 times for one nitride whose perfect crystal is unstable. It put in the right order all ten pairs that differ only in amount, and whose measured values differ by over 20%. None had interstitials or exchanged atoms, and none was of NiAl, TiN, Ru, Mo, Rh or Ir.", "doubts": ["The perfect crystal should give zero, but gives 0.22 µΩ·cm in r²SCAN, 0.24 µΩ·cm in PBEsol and 0.24 µΩ·cm in LDA, as the fit can take low transitions between a crystal's own bands for scattering. This value may be too high by about as much.", "Some of these results are doubtful; see the notes after them."], "the methods' range, as % of their mean": 5, "the first cell": {"vectors, Å": [[-0.005, -12.021, 6.015], [3.004, -6.011, -12.033], [15.027, 3.011, 3.007]], "atoms, Å": [["Al", 4.47, -10.47, -7.51], ["Al", 4.52, -16.51, -4.5], ["Al", 4.46, -13.51, -4.47], ["Al", 4.49, -13.51, -1.52], ["Al", 4.48, -10.5, -4.5], ["Al", 4.48, -10.5, -1.53], ["Al", 4.53, -10.57, 1.48], ["Al", 4.51, -10.53, 4.52], ["Al", 4.47, -7.53, -7.47], ["Al", 4.49, -7.52, -4.51], ["Al", 4.49, -7.52, -1.55], ["Al", 4.51, -7.5, 4.53], ["Al", 4.48, -4.53, -7.51], ["Al", 4.46, -4.52, -4.52], ["Al", 4.49, -4.52, -1.55], ["Al", 7.52, -10.49, -7.47], ["Al", 4.46, -13.53, 1.49], ["Al", 4.51, -1.5, -1.5], ["Al", 4.54, -1.46, 1.51], ["Al", 7.51, -16.58, -4.49], ["Al", 7.51, -13.52, -1.51], ["Al", 7.51, -10.46, -4.5], ["Al", 7.49, -10.51, -1.52], ["Al", 7.5, -10.48, 1.48], ["Al", 7.49, -10.56, 4.52], ["Al", 7.52, -7.51, -7.51], ["Al", 7.5, -7.54, -4.52], ["Al", 7.52, -7.51, -1.52], ["Al", 7.54, -7.49, 1.46], ["Al", 10.55, -13.51, -4.46], ["Al", 7.52, -4.52, -7.54], ["Al", 7.53, -4.51, -1.48], ["Al", 7.55, -4.5, 1.51], ["Al", 10.55, -10.46, -7.51], ["Al", 7.49, -1.49, -1.48], ["Al", 7.52, -1.51, 1.52], ["Al", 10.55, -7.51, -7.52], ["Al", 10.52, -4.52, -10.5], ["Al", 10.54, -13.55, -1.51], ["Al", 10.54, -10.49, -4.54], ["Al", 10.54, -10.51, 1.48], ["Al", 10.54, -7.51, -4.52], ["Al", 10.54, -7.48, -1.5], ["Al", 10.53, -7.49, 1.49], ["Al", 10.56, -7.46, 4.51], ["Al", 13.54, -13.52, -4.51], ["Al", 10.55, -4.53, -7.52], ["Al", 10.57, -4.52, -4.52], ["Al", 10.54, -4.55, -1.5], ["Al", 10.53, -4.5, 1.5], ["Al", 10.53, -4.49, 4.51], ["Al", 10.57, -1.51, -4.56], ["Al", 10.53, -1.51, 1.54], ["Al", 13.53, -7.51, -7.52], ["Al", 10.53, 1.49, 1.55], ["Al", 13.49, -13.53, -1.5], ["Al", 13.53, -10.49, -4.52], ["Al", 13.56, -10.5, -1.51], ["Al", 13.52, -10.5, 1.49], ["Al", 13.55, -10.51, 4.5], ["Al", 13.54, -7.5, -4.52], ["Al", 13.53, -7.5, -1.51], ["Al", 13.54, -7.48, 1.49], ["Al", 13.48, -7.5, 4.5], ["Al", 13.51, -7.49, 7.5], ["Al", 13.52, -4.52, -7.52], ["Al", 13.53, -4.53, -4.51], ["Al", 13.53, -4.51, -1.51], ["Al", 13.53, -4.5, 1.5], ["Al", 13.51, -4.49, 4.5], ["Al", 16.47, -10.49, -4.5], ["Al", 13.55, -1.52, -4.51], ["Al", 13.57, -1.51, -1.51], ["Al", 13.52, -1.52, 1.5], ["Al", 13.5, -1.5, 4.5], ["Al", 13.52, 1.5, 1.52], ["Al", 16.48, -4.55, -7.52], ["Al", 16.51, -10.47, -1.5], ["Al", 16.52, -10.51, 1.5], ["Al", 1.49, -13.56, 1.5], ["Al", 16.5, -7.51, -4.5], ["Al", 16.51, -7.5, -1.5], ["Al", 1.48, -10.52, -1.55], ["Al", 1.48, -10.57, 4.54], ["Al", 16.51, -4.52, -4.5], ["Al", 16.52, -4.5, -1.51], ["Al", 1.47, -7.51, -1.53], ["Al", 1.44, -7.47, 1.46], ["Al", 16.51, -1.5, -4.47], ["Al", 1.49, -4.51, -4.52], ["Al", 1.48, -4.51, -1.53], ["Al", 1.44, -4.53, 1.49], ["Al", 1.49, -1.51, -1.56], ["Ru", 17.98, -8.98, -6.03], ["Ru", 15.0, -9.02, 8.99], ["Ru", 2.98, -15.02, -6.01], ["Ru", 3.0, -15.01, -2.98], ["Ru", 2.96, -11.98, -5.99], ["Ru", 2.99, -12.01, -3.01], ["Ru", 3.0, -12.05, -0.04], ["Ru", 3.02, -12.05, 3.02], ["Ru", 2.96, -9.04, -9.0], ["Ru", 2.97, -9.01, -6.0], ["Ru", 2.98, -9.01, -3.02], ["Ru", 2.98, -9.02, -0.07], ["Ru", 3.02, -9.05, 3.04], ["Ru", 2.99, -6.02, -8.97], ["Ru", 2.98, -6.02, -6.0], ["Ru", 2.98, -6.02, -3.02], ["Ru", 2.95, -6.01, -0.06], ["Ru", 2.98, -5.97, 3.02], ["Ru", 2.99, -3.01, -6.02], ["Ru", 2.99, -3.02, -3.02], ["Ru", 2.98, -3.0, -0.07], ["Ru", 3.02, 0.0, -0.02], ["Ru", 6.0, -15.08, -6.01], ["Ru", 5.98, -15.05, -2.98], ["Ru", 5.99, -11.95, -6.0], ["Ru", 5.98, -11.99, -2.99], ["Ru", 5.98, -12.0, -0.04], ["Ru", 5.97, -12.01, 3.03], ["Ru", 6.0, -9.0, -8.96], ["Ru", 5.99, -9.0, -6.01], ["Ru", 5.99, -9.01, -3.02], ["Ru", 6.03, -9.03, -0.05], ["Ru", 6.02, -9.06, 3.01], ["Ru", 6.02, -9.07, 6.03], ["Ru", 6.02, -6.0, -8.99], ["Ru", 5.97, -6.04, -6.04], ["Ru", 5.98, -6.04, -3.0], ["Ru", 6.04, -6.01, -0.05], ["Ru", 6.03, -5.97, 3.02], ["Ru", 5.96, -3.02, -6.06], ["Ru", 5.96, -3.02, -2.98], ["Ru", 6.04, -2.98, -0.03], ["Ru", 6.04, -2.97, 3.04], ["Ru", 6.02, 0.0, 0.02], ["Ru", 9.04, -15.05, -2.98], ["Ru", 9.02, -11.96, -6.0], ["Ru", 9.02, -12.01, -3.01], ["Ru", 9.02, -12.01, -0.02], ["Ru", 9.01, -11.99, 2.99], ["Ru", 9.03, -8.99, -6.01], ["Ru", 9.01, -8.98, -3.03], ["Ru", 9.01, -8.98, 0.0], ["Ru", 9.02, -9.0, 2.95], ["Ru", 9.02, -9.01, 6.08], ["Ru", 9.03, -6.02, -9.01], ["Ru", 9.05, -6.04, -6.04], ["Ru", 9.05, -6.04, -3.0], ["Ru", 9.03, -6.0, -0.01], ["Ru", 9.05, -5.97, 2.99], ["Ru", 9.06, -3.02, -6.06], ["Ru", 9.04, -3.04, -3.0], ["Ru", 9.01, -3.02, 0.03], ["Ru", 9.03, -3.0, 3.01], ["Ru", 8.99, 0.0, 0.05], ["Ru", 12.03, -15.04, -3.0], ["Ru", 12.06, -11.98, -5.99], ["Ru", 12.06, -12.02, -3.03], ["Ru", 12.06, -12.04, 0.01], ["Ru", 12.07, -12.02, 2.97], ["Ru", 12.04, -9.0, -6.01], ["Ru", 12.06, -8.97, -3.04], ["Ru", 12.06, -8.97, 0.01], ["Ru", 12.05, -8.98, 2.97], ["Ru", 12.05, -8.99, 6.05], ["Ru", 12.03, -6.02, -9.01], ["Ru", 12.04, -6.02, -6.02], ["Ru", 12.04, -6.02, -3.01], ["Ru", 12.04, -6.0, 0.0], ["Ru", 12.02, -5.99, 3.0], ["Ru", 12.01, -5.98, 6.01], ["Ru", 12.04, -3.02, -6.02], ["Ru", 12.06, -3.04, -3.03], ["Ru", 12.06, -3.03, 0.02], ["Ru", 12.02, -3.01, 3.01], ["Ru", 12.07, 0.0, 0.04], ["Ru", 12.02, -0.01, 3.01], ["Ru", 14.99, -15.05, -3.02], ["Ru", 15.0, -11.99, -3.02], ["Ru", 15.0, -11.99, 0.02], ["Ru", 15.02, -12.02, 3.0], ["Ru", 15.02, -9.0, -6.03], ["Ru", 15.02, -8.99, -3.01], ["Ru", 15.02, -9.0, 0.0], ["Ru", 15.0, -9.03, 2.98], ["Ru", 14.99, -9.04, 6.02], ["Ru", 15.02, -6.02, -6.01], ["Ru", 15.02, -6.0, -3.0], ["Ru", 15.02, -6.0, -0.01], ["Ru", 14.99, -5.98, 2.98], ["Ru", 14.96, -6.0, 6.01], ["Ru", 15.0, -3.04, -5.99], ["Ru", 15.03, -3.02, -3.0], ["Ru", 15.02, -3.01, -0.01], ["Ru", 15.0, -3.0, 2.99], ["Ru", 15.02, -0.01, -0.01], ["Ru", 15.0, -0.02, 2.98], ["Sn", 4.5, -7.54, 1.49], ["Sn", 4.5, -4.45, 1.48], ["Sn", 7.5, -13.53, -4.51], ["Sn", 7.53, -7.51, 4.52], ["Sn", 7.5, -4.56, -4.53], ["Sn", 7.49, -13.51, 1.49], ["Sn", 10.55, -10.49, -1.51], ["Sn", 10.54, -10.47, 4.52], ["Sn", 10.54, -1.53, -1.5], ["Sn", 16.5, -13.53, -1.49], ["Sn", 1.49, -10.53, 1.5], ["Sn", 4.49, -13.51, -7.51], ["Sn", 4.49, -7.52, -10.52]]}, "notes_on_the_results": {"doubts": ["In r²SCAN, PBEsol and LDA a higher range of η moves the value by over 20%."]}, "run_times": ["relaxations with the learned potential PET-MAD, and not DFT, 4 runs (212 atoms): 15 to 30 s each on 4 vCPUs (AMD EPYC, Intel Xeon).", "PBEsol relaxation, in VASP, 4 runs (212 atoms): 563 to 1,353 s each on 32 vCPUs (AMD EPYC, Intel Xeon).", "r²SCAN single point with optical matrix elements, in VASP, 6 runs (212 atoms): 1,900 to 2,964 s each on 32 vCPUs (AMD EPYC).", "PBEsol single point with optical matrix elements, in VASP, 6 runs (212 atoms): 965 to 2,478 s each on 32 vCPUs (AMD EPYC, Intel Xeon).", "LDA single point with optical matrix elements, in VASP, 6 runs (212 atoms): 1,950 to 2,486 s each on 32 vCPUs (AMD EPYC)."]}